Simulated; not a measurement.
{"formula": "AgAuTe4", "space_group": "P2/c", "property": "relaxed structure and ground state", "method": {"name": "PBEsol", "program": "dft", "in_general": "The crystal is relaxed with density functional theory in a plane-wave PAW code, using PBEsol, a GGA functional, with spin. DFT starts from a learned potential's guess (PET-MAD or PET-OMat) where that lies near the starting structure, and from the starting structure too where the guess goes far. A few collinear magnetic orders are tried wherever a moment survives, and the relaxation keeps the starting symmetry unless such an order lowers it. All this is at 0 K, for perfectly ordered crystals, without zero-point energy, spin–orbit coupling, a Hubbard U or long-range dispersion forces."}, "structure": {"cell": {"a": 8.845, "b": 4.356, "c": 10.118, "beta": 124.33}, "sites": [["Ag", "2e", 0, 0.0094, 0.25], ["Au", "2b", 0.5, 0.5, 0], ["Te", "4g", 0.1961, 0.478, 0.2022], ["Te", "4g", 0.3116, 0.0744, 0.0493]], "relaxed_in": "PBEsol", "starting_structure": "a measured one from the Crystallography Open Database", "before_relaxation": {"space_group": "P2/c", "cell": {"a": 8.864, "b": 4.478, "c": 10.178, "beta": 124.44}, "sites": [["Ag", "2e", 0, 0.0182, 0.25], ["Au", "2b", 0.5, 0.5, 0], ["Te", "4g", 0.2014, 0.4722, 0.2011], ["Te", "4g", 0.3089, 0.0955, 0.0455]]}}, "values": {"volume_Å3_per_atom": 26.82, "density_g_per_cm3": 8.41, "formation_energy_eV_per_atom": -0.066, "band_gap_eV": 0.0, "magnetic_order": "none"}, "measured": ["Measured at an unlisted temperature: a = 8.864 Å, b = 4.478 Å, c = 10.178 Å and β = 124.44° (TMPM. Tschermaks Mineralogische und Petrographische Mitteilungen 33, 203, 1984; COD 1509207). The relaxed volume is 3.4% smaller. In the measured cell, the relaxed fractional coordinates put every atom within 0.10 Å of its measured place. One Te atom's nearest Te in the measured crystal lies at 2.82 Å, and in the relaxed one those two lie 2.88 Å apart. Either the calculation or the measurement may be at fault, since published coordinates are often much less sure than the cell."], "notes_on_the_results": {"notes": ["Relaxed AgAuTe₄: space group P2/c, 12 atoms in the primitive cell, 26.82 Å³ per atom, 8.41 g/cm³", "Neighbours: Ag has 6 Te (2 at 2.74, 2 at 2.89 and 2 at 3.09 Å) [AgTe₆ octahedron, uneven bonds, angles 77 to 104°]. Au has 6 Te (2 at 2.68, 2 at 2.72 and 2 at 3.20 Å). Te1 has 1 Au at 2.68 Å, 1 Te at 2.88 Å and 2 Ag at 2.89 and 3.09 Å. Te2 has 2 Au at 2.72 and 3.20 Å, 1 Ag at 2.74 Å and 1 Te at 2.88 Å.", "Formation energy: −0.066 eV per atom, from fcc Ag (space group Fm-3m), fcc Au (space group Fm-3m) and trigonal Te (space group P3_121).", "Magnetism: no moments. No lower state came from starting with parallel spins.", "Band gap (PBEsol): none, as the valence and conduction bands overlap, by at least 0.53 eV. The density of states at the Fermi level, averaged over about 0.1 eV, is 0.18 per eV per atom."]}, "run_times": {"this_calculation": ["PBEsol single point, 4 runs (12 atoms): from 8 s (96 k-points, light settings) to 13 s (96 k-points, spin-polarised, light settings) on 4 vCPUs (AMD EPYC), summing to 42 s.", "PBEsol single point (12 atoms, 300 k-points): 8 s on 16 vCPUs (AMD EPYC).", "PBEsol relaxation (12 atoms, 112 k-points, 8 steps): 22 s on 16 vCPUs (Intel Xeon).", "PBEsol single point with band energies (12 atoms, 144 k-points, bands at 216 k-points): 26 s on 16 vCPUs (Intel Xeon).", "PBEsol single point with band energies, 2 runs (12 atoms, 144 k-points): 13 s (bands at 15 k-points) and 17 s (bands at 44 k-points) on 4 vCPUs (AMD EPYC).", "Together these used 20 vCPU-minutes."]}}